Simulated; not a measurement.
{"formula": "C6H5O2N", "space_group": "P-1", "property": "lattice thermal conductivity", "of": {"temperature_K": 300}, "method": {"name": "the phonons' Boltzmann equation with three-phonon, four-phonon and isotope scattering, and wave-like tunnelling between branches, on forces from r²SCAN+rVV10", "program": "The DFT code, phono3py 4.13 and FourPhonon 1.3, with our own scripts for the force constants", "known_error": "In our tests near 300 K, some in PBEsol, crystals that were too anharmonic for this method or had imaginary modes came out at 0.3 to 4 times the measured value."}, "notes": ["An element's sites are numbered in the order in which the structure lists them.", "Wavevectors q are in the reciprocal axes of the conventional cell.", "The remaining notes are on the crystal's structure and ground state.", "In a crystal of molecules, the gap in r²SCAN+rVV10 was typically 35 to 45% narrower than by G₀W₀ in our tests."], "caution": "Some of these results are doubtful; see the notes after them.", "values": {"conductivity_W_per_m_K": null}, "structure": {"cell": {"a": 6.25, "b": 6.965, "c": 7.431, "alpha": 103.75, "beta": 114.36, "gamma": 107.87}, "sites": [["C", "2i", 0.0341, 0.3047, 0.1374], ["C", "2i", 0.0557, 0.2946, 0.3275], ["C", "2i", 0.2477, 0.2431, 0.4531], ["C", "2i", 0.2825, 0.2335, 0.6622], ["C", "2i", 0.3725, 0.2118, 0.1883], ["C", "2i", 0.4091, 0.2007, 0.3819], ["H", "2i", 0.0736, 0.6732, 0.622], ["H", "2i", 0.1151, 0.659, 0.9669], ["H", "2i", 0.1592, 0.2765, 0.865], ["H", "2i", 0.4402, 0.8405, 0.5251], ["H", "2i", 0.4882, 0.1766, 0.1216], ["O", "2i", 0.127, 0.2884, 0.715], ["O", "2i", 0.442, 0.1786, 0.769], ["N", "2i", 0.1905, 0.2646, 0.0701]], "relaxed_in": "r²SCAN+rVV10", "starting_structure": "a measured one from the Crystallography Open Database"}, "ground_state": {"method": "r²SCAN+rVV10", "program": "dft", "energy_above_hull_meV_per_atom": 211, "magnetic_order": "none"}, "notes_on_the_results": {"notes": ["The conductivity isn't settled, since the calculation gives its phonons a mean width of 25.5% of their frequencies, counting none as over 100%, which is too wide for the method, whose limit is 8%. That width may be the method's error, since the crystal has stiff bonds, with phonons up to 3222 cm⁻¹, and where such bonds swing, as in a molecular ion, this method can overstate four-phonon scattering. Without four-phonon scattering, whose calculated rates are unsure once they are so high, the mean width would be 2.5%. The fitted force constants give no imaginary phonon.", "Much of the heat would pass by tunnelling between modes, which this method overestimates in a crystal of weakly bound layers, chains or molecules. The solution itself came to 2.03 W/(m K), as a mean over directions. That and the figures below may be far off, and count as no values. In our tests, crystals that were too anharmonic mostly came out at 0.4 to 0.9 times their measured conductivities, but CuI at 4 times. The force constants were fitted to the forces in 142 randomly displaced supercells, with Born charges found by perturbation theory with r²SCAN.", "By direction, the solution came to 2.67 W/(m K) along a, 1.41 along b and 3.15 along c, and its principal values are 0.24, 2.69 and 3.15. The lowest lies 14° from the normal to a and c. The lowest isn't settled, since much of it is tunnelling between modes, which this method overestimates across weakly bound layers or chains. The middle principal value, 2.69, may be too high, since 90% of it is tunnelling between modes, which this method overestimates across weakly bound chains or molecules.", "The heat capacity is 1.67 MJ/(m³ K). In displacements as large as classical thermal motion's, the cubic forces are 12% of the harmonic ones. The strongest bonds set that figure, which says little of a loosely held atom. Over all the modes, most of which carry little heat, the phonons' widths are on average 25.5% of their frequencies, and would be 2.5% without four-phonon scattering. Four-phonon collisions make 55% of the scattering of those that carry the heat.", "Half of the heat is carried by phonons below 82 cm⁻¹, and nine tenths below 395, in a spectrum that reaches 3222 and whose widest gap runs from 2034 to 3176. Half is carried by free paths of over 2.7 nm, in modes that hold 2.0% of the heat capacity. Half is carried by phonons that are faster than 2.9 km/s, and half by those that live longer than 0.87 ps. These medians follow whichever modes still carry the heat, so more scattering can raise them.", "By frequency, in steps of 50 cm⁻¹ from zero, the shares of the heat are 39, 15, 12, 5, 4, 7, 0, 11 and 4%, with 3% above 450. By branch, counted from the lowest at each wavevector, the first 6 carry 18, 21, 7, 4, 3 and 1%, and the other 78 together 47%.", "These are the 8 modes with the largest shares of the heat on this mesh of 175 wavevectors, each with its number of equivalent wavevectors, its frequency, speed and lifetime, and their joint share: branch 2 at q = (1/7, 0, 2/35), ×2, 27 cm⁻¹, 7.0 km/s, 3.2 ps, 8.3%; branch 2 at q = (1/7, −1/5, 2/35), ×2, 33 cm⁻¹, 7.5 km/s, 1.1 ps, 3.4%; branch 2 at q = (1/7, 0, −1/7), ×2, 24 cm⁻¹, 3.8 km/s, 4.6 ps, 3.0%; branch 1 at q = (1/7, 0, −1/7), ×2, 13 cm⁻¹, 2.4 km/s, 11 ps, 2.8%; branch 3 at q = (1/7, 2/5, −1/7), ×2, 68 cm⁻¹, 6.8 km/s, 1.6 ps, 2.5%; branch 1 at q = (0, 0, 1/5), ×2, 21 cm⁻¹, 2.9 km/s, 4.4 ps, 2.0%; branch 2 at q = (0, 0, 1/5), ×2, 29 cm⁻¹, 3.0 km/s, 3.6 ps, 1.8%; branch 1 at q = (1/7, 1/5, 2/35), ×2, 24 cm⁻¹, 4.8 km/s, 1.8 ps, 1.7%. The modes nearest Γ also stand for the longer waves that the mesh misses, so their shares, and those of the lowest frequencies, depend on the mesh. The four-phonon rates are sampled at random, so the lifetime and share of a mode that is scattered mostly that way can be far off.", "It would be 129% higher without four-phonon scattering, the same with one isotope of each element, and 1% lower by relaxation times, which treat every collision as resisting the flow. The rise without four-phonon scattering is more than those collisions' share suggests, partly since it rests on modes with little other scattering, which are sampled coarsely. Tunnelling between modes gives 68% of it, or 1.4 W/(m K), which is left out of the shares of the heat above. Our own correction for the longest sound waves, which phono3py's mesh samples poorly, gives 4% of the conductivity. In grains of 100 nm, whose walls scatter every phonon, it is 1.99 W/(m K), or 98% as much. That includes 1.4 W/(m K) of tunnelling, which was calculated again with the walls' scattering added to the modes' widths. Of the heat in those grains, tunnelling aside, half is carried below 87 cm⁻¹ and nine tenths below 396, and the lowest three branches carry 43%. Tunnelling isn't calculated again for the mean values without four-phonon scattering and with one isotope of each element, but is held at 1.4 W/(m K).", "By the fitted force constants, the lowest optical mode at Γ is 50 cm⁻¹, moving the atoms mostly along c, with 57% of its kinetic energy on C, 27% on O (15% on O1 and 13% on O2) and 11% on N; and the lowest mode of the waves that double the cell, at q = (0, 1/2, 0), is 32 cm⁻¹, with 57% of its kinetic energy on C, 27% on O (15% on O1 and 12% on O2) and 11% on N. Under 40 cm⁻¹ the fit can be off by tens of cm⁻¹, and can hide a weak instability. A mode can be low because its atoms are heavy, so these shares needn't show which atom is held most loosely.", "At 300 K its phonons are strongly damped. Heat then also shifts their frequencies, which is left out, and can change the value by a third or more. The widths and the four-phonon share may be too high, and the conductivity too low, since the crystal has stiff bonds, with phonons up to 3222 cm⁻¹, and where such bonds swing, as in a molecular ion, this method can overstate four-phonon scattering. Hydrogen's zero-point motion is large, and its effect on the force constants is left out. In our test, r²SCAN gave LiH 1.5 times its measured conductivity, and NaH 3 times a pressed pellet's.", "In its harmonic spectrum, by frozen waves, a mode at Γ or on the zone's boundary is too soft, beside the calculation's noise, to be sure of its frequency or that it's real.", "The remaining notes are on the crystal's structure and ground state.", "Its volume ends 8% smaller than in the measured structure from which it began. The calculation leaves out thermal and zero-point expansion.", "Learned potentials relaxed some other structures of this formula and put them higher, and DFT didn't calculate them, so one may still be lower."]}, "run_times": {"this_property": ["Drawing of randomly displaced supercells: 6 s on 4 vCPUs (Intel Xeon).", "r²SCAN+rVV10 single point, 146 runs: from 4 s (84 atoms, 4 k-points) to 30 s (140 atoms, 9 k-points) on 16 vCPUs (Intel Xeon), summing to 27 min.", "r²SCAN DFPT permittivity and Born charges with their ground state (28 atoms, 45 k-points, further k-points of its own for the field's response): 17 s on 16 vCPUs (Intel Xeon).", "phono3py and FourPhonon, phonon Boltzmann transport with three-phonon scattering and randomly sampled four-phonon processes, after a fit of force constants to given forces (28 atoms, 175 three-phonon q-points): 23 min on 32 vCPUs (AMD EPYC).", "Together these used 20 vCPU-hours."]}}